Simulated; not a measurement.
{"fragment": "C2H6", "formula": "C2H6", "face": "θ-CuAl₂(101)", "about": "Part of a network of reactions for the thermal atomic layer deposition of CuAl2 on itself. The slab was cut from the crystal at rev-vdW-DF2's lattice (a = 6.044, c = 4.870 Å), and is 6.3 Å thick, with its lowest 42% of atoms held and Al and Cu outermost. In rev-vdW-DF2 its surface energy is 20% above that of the lowest face that was tried, (001), at chemical potentials midway between those of the film's equilibria with its two neighbouring solids. In rev-vdW-DF2's tests of this slab with Cl, CO and an adatom, a finer k-mesh than the energies' moved an energy of adsorption by up to 0.03 eV (2.5%), a wider cell (where the site was the same) by 0.01 eV (1.1%), and more held layers by 0.11 eV (10.4%), where the percentages are of those energies' mean size. By rev-vdW-DF2's static energies this ending would take up more Al even at the film's Al-poor limit, so a lone fragment here binds to a face that would probably be partly covered. The film is taken to be this form of the crystal, though it may grow in another, or be amorphous.", "method": "Plane-wave PAW DFT. rev-vdW-DF2 made the structures and vibrations, from starts that learned potentials proposed, and r²SCAN+rVV10, optB88-vdW and RPBE are single points on those structures. optB88-vdW is close kin to rev-vdW-DF2, so their agreement shows little, and RPBE has no dispersion, so it binds large fragments too weakly. A star marks what is adsorbed. Each fragment is alone in its cell on a clean face, where a film that grows is crowded and rough. Energies are electronic, with no zero-point energy unless they say so. The slab is Al48Cu24, with its lowest 30 atoms held, in a cell of 1.41 nm² by 25 Å, with a dipole correction. Its k-mesh is 2×2 shifted for structures and 3×3 shifted for energies, which are extrapolated from a Gaussian smearing of 0.2 eV. Each energy had a search for lower electronic states. rev-vdW-DF2's also tested for a magnet, and the other methods have spin only where it found one. Free molecules and solids were relaxed in rev-vdW-DF2 too, in cells and meshes of their own, and each method has one cutoff for them and the slab. Atoms count as bonded within 1.22 times the sum of their covalent radii plus 0.1 Å, and hollows of different stacking aren't told apart. Wavenumbers are with the slab held still, so by the reduced mass the stretch of a bond to one of its atoms is too low, by up to about half where that atom is much the lighter.", "search": "The learned potential PET-MAD relaxed 40 starts, which were made by docking it at random sites. It then tried 16 changes to the lowest. Another learned potential relaxed 96 more starts. DFT relaxed 5 of the proposed structures.", "known_errors": ["Against 9 binding energies of H, O and small molecules on Ru, Rh and Ir, derived from measurements, the mean absolute error was 0.33 eV (29% of the mean size) in rev-vdW-DF2, 0.49 (43%) in r²SCAN+rVV10, 0.33 (29%) in optB88-vdW and 0.29 (25%) in RPBE. In rev-vdW-DF2, all of them were too strong. RPBE's error is mostly that of NH₃ and two alkanes, which it binds too weakly or not at all. In rev-vdW-DF2, 7 differences between them of over 0.2 eV (0.61 on average) were 25% off, and 100% had the right sign. So rev-vdW-DF2 missed our pass mark (0.2 eV and 25%, with differences under 50% off and 85% right in sign). Trends between faces are barely tested. No measured case had a halogen, a precursor or a large ligand, or was on Mo or a compound.", "A random 75 early fragments were searched again, about three times as hard and from another seed. In rev-vdW-DF2 that found a state over 0.1 eV lower (3% of a mean formation energy) in 6 of them, by at most 0.8 eV. The larger ones among them had had about 50 to 65 starts on PET-MAD, where later ones have 112."], "adsorption_energy_eV": {"reaction": "C2H6(g) → C2H6*", "rev-vdW-DF2": -0.2, "r²SCAN+rVV10": -0.2, "optB88-vdW": -0.26, "RPBE": 0.1, "range": "0.36 eV, 189% of their mean size (0.06 eV without RPBE)", "signs": "differ, but only by RPBE's"}, "formation_energy_eV": {"reaction": "2 CH4(g) → C2H6* + H2(g)", "rev-vdW-DF2": 0.51, "r²SCAN+rVV10": 0.6, "optB88-vdW": 0.46, "RPBE": 0.93, "range": "0.47 eV, 75% of their mean size (0.14 eV without RPBE)", "signs": "agree"}, "desorption": {"about": "Whole, by detailed balance with an ideal gas, assuming that every collision sticks with no barrier, on 15 sites a nm². It may react sooner. The adsorbate's atoms vibrate harmonically on a rigid slab, with imaginary modes and those under 50 cm⁻¹ raised to that, which understates the entropy of what is loosely bound.", "°C": [200, 300, 400], "rev-vdW-DF2_zero_point_change_on_adsorbing_eV": 0.01, "free_energy_of_adsorption_at_10_Pa_eV": {"rev-vdW-DF2": [0.73, 0.91, 1.09], "r²SCAN+rVV10": [0.73, 0.91, 1.08], "optB88-vdW": [0.68, 0.86, 1.03]}, "log10_rate_constant_per_s": {"rev-vdW-DF2": [11.9, 12.1, 12.2], "r²SCAN+rVV10": [11.9, 12.1, 12.2], "optB88-vdW": [11.4, 11.7, 11.8], "range": [0.5, 0.4, 0.4]}, "unbound_at_this_structure_or_too_weakly_bound_for_a_rate_in": ["RPBE"]}, "in_rev-vdW-DF2": {"bonded": "no bond to the slab", "bonds_to_the_slab_Å": "none, and the nearest contact is 3.27 Å", "own_bonds_Å": {"C1–H2": 1.1, "C1–H3": 1.1, "C1–H4": 1.1, "C1–C5": 1.53, "C5–H6": 1.1, "C5–H7": 1.1, "C5–H8": 1.1}, "bader_charge_e": -0.05, "bader_charges_e": {"C1": 0.03, "H2": -0.03, "H3": -0.01, "H4": -0.02, "C5": 0.03, "H6": -0.04, "H7": -0.01, "H8": -0.02}, "work_function_eV": {"clean": 4.6, "with_it": 4.53}, "largest_move_of_a_slab_atom_Å": 0.01, "wavenumbers_cm-1": "6 13 49 52 72 88 308 795 798 984 1174 1177 1356 1365 1438 1444 1447 1449 2916 2928 2971 2979 3004 3008", "structure_Å": "C1 0.00 0.00 3.28; H2 -0.17 -0.84 2.58; H3 -0.04 -0.41 4.30; H4 1.02 0.37 3.11; C5 -1.03 1.11 3.07; H6 -0.98 1.52 2.05; H7 -0.87 1.94 3.77; H8 -2.06 0.74 3.23"}, "run_times": ["a search for a fragment's poses with the learned potential PET-MAD (80 atoms): 179 s on 16 vCPUs (AMD EPYC).", "relaxations with a learned potential, and not DFT (80 atoms): 7 s on one shared H100.", "rev-vdW-DF2 relaxation of a slab, 6 runs (72 to 80 atoms): 53 to 580 s each on 16 vCPUs (AMD EPYC, Intel Xeon).", "rev-vdW-DF2 single point on a slab, with a search for lower electronic states, 3 runs (72 to 80 atoms): 18 to 961 s each on 16 vCPUs (AMD EPYC, Intel Xeon).", "r²SCAN+rVV10 single point on a slab, with a search for lower electronic states, 2 runs (72 to 80 atoms): 132 to 322 s each on 16 vCPUs (AMD EPYC, Intel Xeon).", "optB88-vdW single point on a slab, with a search for lower electronic states, 2 runs (72 to 80 atoms): 32 to 73 s each on 16 vCPUs (AMD EPYC, Intel Xeon).", "RPBE single point on a slab, with a search for lower electronic states, 2 runs (72 to 80 atoms): 27 to 136 s each on 16 vCPUs (AMD EPYC, Intel Xeon).", "rev-vdW-DF2 force constants of an adsorbate by finite differences in the DFT code, 2 runs (80 atoms): 341 to 598 s each on 16 vCPUs (AMD EPYC, Intel Xeon)."]}